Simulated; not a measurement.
{"formula": "Zr9Ni2P4", "space_group": "P4/mbm", "property": "electric field gradients and quadrupole couplings", "method": {"name": "r²SCAN", "program": "our DFT code", "known_error": "In our tests on 74 crystals, 83 quadrupole couplings of various elements lay typically 10% from the measured ones, and within 25% four times in five, though small ones can be far off."}, "notes": ["The gradients are for atoms at rest. Vzz is the tensor's principal value of largest size. A coupling is the size of eQVzz/h, for the isotope's tabulated quadrupole moment Q (Stone, IAEA, INDC(NDS)-0833, 2021). A site's number counts its element's sites in the structure's order.", "The gradient at Ni is less sure than the known error says. In our repeats of gradients over 0.3 × 10²¹ V/m² that passed our other checks, our DFT code's and VASP's sizes differed by over a quarter at 17 of 48 sites of Ni and 12 of 44 of Ir, against 4% of all others."], "caution": "Some of these results are doubtful; see the notes after them.", "values": {"sites": {"Zr1": {"Vzz_1e21_V_per_m2": -4.12, "asymmetry": 0.0, "isotope": "91Zr", "quadrupole_coupling_size_MHz": 17.5, "highest_NQR_line_MHz": 5.26}, "Zr2": {"Vzz_1e21_V_per_m2": -6.74, "asymmetry": 0.16, "isotope": "91Zr", "quadrupole_coupling_size_MHz": 28.7, "highest_NQR_line_MHz": 8.56}, "Zr3": {"Vzz_1e21_V_per_m2": -2.81, "asymmetry": 0.41, "isotope": "91Zr", "quadrupole_coupling_size_MHz": 12.0, "highest_NQR_line_MHz": 3.48}, "Zr4": {"Vzz_1e21_V_per_m2": -4.07, "asymmetry": 0.72, "isotope": "91Zr", "quadrupole_coupling_size_MHz": 17.3, "highest_NQR_line_MHz": 4.8}, "Ni": {"Vzz_1e21_V_per_m2": 0.67, "asymmetry": 0.1, "Vzz_axis": "at right angles to c", "isotope": "61Ni", "quadrupole_coupling_size_MHz": 2.62, "highest_NQR_line_MHz": 1.31}, "P": {"Vzz_1e21_V_per_m2": 0.73, "asymmetry": 0.59}}}, "structure": {"cell": {"a": 12.046, "c": 3.692}, "sites": [["Zr", "2a", 0, 0, 0], ["Zr", "4g", 0.0963, 0.5963, 0], ["Zr", "4h", 0.3808, 0.8808, 0.5], ["Zr", "8j", 0.1039, 0.8185, 0.5], ["Ni", "4g", 0.2545, 0.7545, 0], ["P", "8i", 0.0564, 0.2246, 0]], "relaxed_in": "r²SCAN", "starting_structure": "a measured one from the Crystallography Open Database"}, "ground_state": {"method": "r²SCAN", "program": "our DFT code", "energy_above_hull_meV_per_atom": 0, "magnetic_order": "none"}, "notes_on_the_results": {"notes": ["Among the atoms of Ni, Vzz lies along 2 different directions.", "By Löwdin's projections, Ni's d orbitals hold 8.80 electrons, and dxy + dx²−y² − (dxz + dyz)/2 − dz² is +0.04, with z along the axis of Vzz. These counts move charge from anions to cations, so they compare only between sites with like neighbours, and to about 0.03 electron. A positive imbalance makes Vzz more positive, but uneven p orbitals, which aren't counted, often outweigh it.", "At Zr1, Zr2, Zr3, Zr4 and P, a coarser mesh of k-points may change the gradient by up to a quarter, or by 0.04 × 10²¹ V/m² where it is small."]}, "run_times": {"this_property": ["Our DFT code, r²SCAN single point with electric field gradients, 2 runs (30 atoms): 20 s (108 k-points) and 26 s (180 k-points) on 16 vCPUs (AMD EPYC).", "Our DFT code, r²SCAN single point (30 atoms, 162 k-points): 41 s on 16 vCPUs (AMD EPYC).", "Together these used 23 vCPU-minutes."]}}